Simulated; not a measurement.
{"formula": "CoTi(PO4)2", "space_group": "P-1", "property": "magnetic ground state among collinear orders", "method": {"name": "r²SCAN+U (U = 2.3 eV on Co and 1.4 eV on Ti)", "program": "dft", "known_error": "On oxides and halides with a U in our tests, it told rightly whether a magnet has a net moment or is an antiferromagnet in 158 of 184, missed measured ordered moments by 0.3 μB on average, and gave an order to 10 of 11 that really have none. Its competing phases and elements may have used one too. Put on one zero, their energies agreed within 0.13 meV per atom in nine of ten, but about one magnetic run in fifty ended in another state."}, "notes": ["The moments are spins alone, and a site's is that within a sphere whose radius is about 0.4 of its atom's shortest bond.", "In our tests on oxides, the gap in r²SCAN with a U missed measured ones by 0.5 eV on average, and was about as often too wide as too narrow.", "With a U, an order of the d orbitals can distort a crystal far more than it really does."], "caution": "Some of these results are doubtful; see the notes after them.", "values": {"magnetic_order": "antiferromagnetic", "kind_of_order_is_decided_in_this_method": true, "net_moment_μB_per_formula_unit": 0.0, "site_moments_μB": {"Co": [2.58, -2.58]}, "list_of_orders": [{"order": "the ground state's order (spins opposed in all of the Co–Co pairs at 4.86 Å, half at 5.36 Å, all at 6.12 Å, none at 6.14 Å, all at 6.84 Å and none at 6.86 Å)", "energy_meV_per_magnetic_atom": -2.7}, {"order": "spins opposed in all of the Co–Co pairs at 4.86 Å, half at 5.36 Å, none at 6.12 Å, all at 6.14 Å, all at 6.84 Å and none at 6.86 Å", "energy_meV_per_magnetic_atom": -2.6}, {"order": "spins opposed in all of the Co–Co pairs at 4.86 Å, half at 5.36 Å, none at 6.12 Å, all at 6.14 Å, none at 6.84 Å and all at 6.86 Å", "energy_meV_per_magnetic_atom": -2.6}, {"order": "spins opposed in all of the Co–Co pairs at 4.86 Å, half at 5.36 Å, all at 6.12 Å, none at 6.14 Å, none at 6.84 Å and all at 6.86 Å", "energy_meV_per_magnetic_atom": -2.6}, {"order": "parallel spins", "energy_meV_per_magnetic_atom": 0}]}, "structure": {"cell": {"a": 4.857, "b": 5.846, "c": 9.832, "alpha": 90.08, "beta": 90.81, "gamma": 90.38}, "sites": [["Co", "2i", 0.0504, 0.2489, 0.2732], ["Ti", "2i", 0.4535, 0.2497, 0.7739], ["P", "2i", 0.1275, 0.7496, 0.4057], ["P", "2i", 0.4243, 0.7503, 0.9061], ["O", "2i", 0.1622, 0.7469, 0.5564], ["O", "2i", 0.1769, 0.2474, 0.6373], ["O", "2i", 0.2689, 0.2453, 0.1063], ["O", "2i", 0.2782, 0.5499, 0.3312], ["O", "2i", 0.2798, 0.9581, 0.8352], ["O", "2i", 0.2833, 0.9498, 0.3333], ["O", "2i", 0.2841, 0.5423, 0.8315], ["O", "2i", 0.3471, 0.7465, 0.0578]], "relaxed_in": "r²SCAN+U (U = 2.3 eV on Co and 1.4 eV on Ti)", "starting_structure": "a calculated one from the Materials Project"}, "ground_state": {"method": "r²SCAN+U", "program": "dft", "energy_above_hull_meV_per_atom": 34}, "notes_on_the_results": {"notes": ["By their coarse meshes of k-points, the list's energies can be several meV off.", "The crystal's structure is within 0.1 Å of space group P2_1/m.", "The crystal's relaxation began in space group P2_1/m with 24 atoms in the primitive cell, and didn't keep that symmetry.", "Spins are opposed in all of the Co–Co pairs at 4.86 Å and in half at 5.36 Å. The spins form (110) layers 1.5 to 2.2 Å apart, two up and two down.", "This is the lowest state found from 17 collinear starts. The list's distances and energies, per Co, are from rougher runs with fewer k-points, on the structure relaxed from parallel spins. With the full k-points, and relaxed only where that promised a gain, this state lies 2.6 meV per Co below parallel spins. Relaxing this order promised next to no gain, so its structure is the one to which the parallel start relaxed. The list leaves out further states, from −2.2 up.", "The electrons with a U may settle in several states, and this is the lowest that a search found in this cell. The orbitals with a U have less symmetry than the starting structure, and the atoms were free to follow. A run that starts from free atoms' orbitals, with high parallel spins, ends instead in another insulating state. That lies 2 meV per atom above the lowest state that a search of the orbitals finds, with both on a starting guess that a learned potential had relaxed and DFT hadn't."]}}